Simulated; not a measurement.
{"formula": "Zr13Rh2", "space_group": "P-1", "property": "Bader charges", "method": {"name": "r²SCAN, with Bader's analysis of the density", "program": "our DFT code", "known_error": "In our tests on over 100 crystals, our DFT code's and VASP's mean charges of an element differed by 0.01 e in the median, and by about 0.3 e at most, in perchlorates, where our DFT code's match a calculation with all the electrons."}, "notes": ["Sites are numbered by element in the order of the structure's list, and are given only where an element's atoms differ by 0.05 e or more.", "A Bader charge is not an oxidation state: in a salt it's usually smaller, and in an alloy it also counts how the atoms share the space.", "Our own script averages the atoms' charges, and gives any maximum of the density on a bond between two like atoms of a non-metal or metalloid to those atoms.", "Electrons between the atoms, as in an electride, count as an atom's unless the density has a maximum there."], "structure": {"cell": {"a": 5.691, "b": 7.633, "c": 8.24, "alpha": 67.81, "beta": 80.76, "gamma": 82.59}, "sites": [["Zr", "1a", 0, 0, 0], ["Zr", "2i", 0.0475, 0.4145, 0.711], ["Zr", "2i", 0.2303, 0.1819, 0.2137], ["Zr", "2i", 0.2523, 0.5965, 0.9417], ["Zr", "2i", 0.2653, 0.9962, 0.6379], ["Zr", "2i", 0.4516, 0.3701, 0.4211], ["Zr", "2i", 0.4779, 0.7945, 0.1507], ["Rh", "2i", 0.1382, 0.7753, 0.4554]], "relaxed_in": "r²SCAN", "starting_structure": "a calculated one from the Alexandria database"}, "values": {"mean_charges_e": {"Zr": 0.34, "Rh": -2.22}, "charges_of_unlike_sites_e": {"Zr1": 0.31, "Zr2": 0.59, "Zr3": 0.33, "Zr4": 0.02, "Zr5": 0.52, "Zr6": 0.2, "Zr7": 0.41}, "mean_basin_volumes_Å3": {"Zr": 21.0, "Rh": 26.7}}, "ground_state": {"method": "r²SCAN", "program": "our DFT code", "energy_above_hull_meV_per_atom": 42, "magnetic_order": "none"}, "run_times": {"this_property": ["Our DFT code, r²SCAN single point with Bader charges (15 atoms, 315 k-points): 47 s on 16 vCPUs (AMD EPYC)."]}}